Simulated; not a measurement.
{"formula": "CsK3Au4", "space_group": "R-3m", "property": "spin–orbit splittings at the band edges", "method": {"name": "r²SCAN with spin–orbit coupling", "program": "dft", "known_error": "In our tests on 11 semiconductors with no atom heavier than tellurium, r²SCAN's split-off energies were typically 5% under the measured ones (in Carrier and Wei, arXiv:cond-mat/0403409), while its gaps are usually too narrow, and its spin splittings have had only one test against measurement (Sakano et al., arXiv:1205.3005)."}, "notes": ["The bands, and so the gap, were made self-consistent with spin–orbit coupling, with no atom moved.", "The crystal has an inversion, which with time reversal keeps every level twofold, so no band's spins are split.", "Coordinates of k are in the reciprocal axes of the conventional cell.", "The remaining notes are on the crystal's structure and ground state.", "In an intermetallic compound, boride, carbide or silicide of a transition metal, the gap in r²SCAN can be too wide as well as too narrow."], "values": {"r²SCAN_gap_without_the_coupling_eV": 0.3, "r²SCAN_gap_with_the_coupling_eV": 0.27, "valence_top_at": "Γ", "conduction_bottom_at": "zone-boundary point k = (0, 0.5, 1)", "valence_spin_splitting_meV": 0, "valence_spin_splitting_coefficient_α_eV_Å": 0, "conduction_spin_splitting_meV": 0, "conduction_spin_splitting_coefficient_α_eV_Å": 0}, "structure": {"cell": {"a": 5.662, "c": 28.257}, "sites": [["Cs", "3a", 0, 0, 0], ["K", "3b", 0, 0, 0.5], ["K", "6c", 0, 0, 0.2478], ["Au", "6c", 0, 0, 0.1286], ["Au", "6c", 0, 0, 0.3819]], "relaxed_in": "r²SCAN", "starting_structure": "a calculated one from the Alexandria database"}, "ground_state": {"method": "r²SCAN", "program": "dft", "energy_above_hull_meV_per_atom": 44, "magnetic_order": "none"}, "notes_on_the_results": {"notes": ["Without the coupling, neither edge is a threefold level that lies clear of the other bands, so no split-off energy is given."]}, "run_times": {"this_property": ["r²SCAN+SOC single point with band energies (8 atoms, 64 k-points, with a search for the band edges over many further k-points): 33 s on 16 vCPUs (Intel Xeon)."]}}